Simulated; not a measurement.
{"formula": "Hf2TeS6", "space_group": "C2/m", "property": "point defect", "of": {"defect": "N on S's site", "site": ["S", "4i", 0.1698, 0, 0.5785]}, "method": {"name": "HSE06 supercell at one k-point, with the atoms held where r²SCAN+rVV10 left them after a search in PBEsol, and corrected for its size", "program": "VASP 6.6.1, with our DFT code for the band gap and the permittivities, and pydefect 0.10.1 for the correction"}, "notes": ["Only the nearest neighbours are listed, so longer bonds may be left out.", "The remaining notes are on the crystal's structure and ground state.", "The gap in r²SCAN+rVV10 is typically 20 to 30% too narrow, by our tests."], "caution": "Some of these results are doubtful; see the notes after them.", "values": {"host_band_gap_eV": 1.75, "stable_charges": [0, -1], "further_charges_may_be_stable": true, "transition_levels": [{"charges": "0/-1", "above_valence_band_eV": null, "below_conduction_band_eV": null}]}, "structure": {"cell": {"a": 16.123, "b": 3.676, "c": 7.354, "beta": 102.36}, "sites": [["Hf", "4i", 0.3307, 0, 0.6625], ["Te", "2a", 0, 0, 0], ["S", "4i", 0.1673, 0, 0.0951], ["S", "4i", 0.1698, 0, 0.5785], ["S", "4i", 0.4932, 0, 0.7389]], "relaxed_in": "r²SCAN+rVV10", "starting_structure": "a calculated one from the Alexandria database"}, "ground_state": {"method": "r²SCAN+rVV10", "program": "our DFT code", "energy_above_hull_meV_per_atom": 71, "magnetic_order": "none"}, "notes_on_the_results": {"notes": ["Charges from +1 to −1 were calculated, in a supercell of 54 atoms whose images lie 11.0 Å apart. There, at one mean-value k-point, away from Γ, VASP relaxed twelve defect structures with PBEsol, and then, with r²SCAN+rVV10, the best at each charge that the defect held. A relaxation stops, often at its first step in the second functional, once it is predicted to gain under 4 meV more in the first or 8 meV in the second, and that gain is counted. One that runs out of steps may have up to 50 meV left. The size correction (after Kumagai and Oba) uses a static permittivity of 5 to 137 by axis. Of three sites it is on the one that is lowest at a charge of −1, by 0.53 and 0.68 eV in PBEsol. Its other charges were started only there, and on another site its levels may differ.", "VASP then ran HSE06 on two of the defect's structures and on the perfect cell, with the atoms held. Those are the states that were stable in r²SCAN or might become so, and the hybrid hasn't tested any other charge. The valence-band top is the perfect cell's highest level, moved by r²SCAN's step from its k-point to the true top, and the gap of 1.8 eV is HSE06's by our DFT code. These values leave out spin–orbit coupling, which hardly changes the ground state's gap.", "As the Fermi level rises through the gap, the defect's charge goes from 0 to −1. (0/−1) isn't settled: at a charge of 0, the search for a trapped hole found only one that has at most a quarter of its orbital on any one atom, and whose depth this method can't give. It isn't known whether the defect can turn positive.", "Counting from the valence-band top, the study from r²SCAN+rVV10's energies, in the same gap, has (0/−1) not settled.", "At a charge of −1, it has 3 Hf at 2.04 Å, where S had 3 Hf at 2.55 Å, and lies 0.6 Å off the site.", "In HSE06 some of the charge is in a band at a charge of 0, so that state is left out.", "These further numbers aren't settled. A state at a charge of 0 isn't counted, since some of the charge is in a band. If it is counted, then by HSE06's own states, at 0 and −1, (0/−1) lies 0.06 eV above the valence-band top. The energy of a hole in a wide orbital depends on the cell. At its one k-point, the perfect crystal's highest filled level lies 0.35 eV below the valence-band top, and the hole gains up to 0.10 eV by exchange with itself."], "on_the_method": {"known_error": "Only two deep acceptors' levels were checked, which were 0.06 and 0.13 eV deeper than measured."}}, "run_times": {"this_property": ["Our DFT code, r²SCAN single point, 2 runs (9 atoms): 9 s (36 k-points) and 13 s (200 k-points) on 4 vCPUs (AMD EPYC).", "Our DFT code, r²SCAN single point with band energies, 3 runs (9 atoms, 36 k-points): from 11 s (bands at 25 k-points) to 22 s (bands at 110 k-points) on 4 vCPUs (AMD EPYC), summing to 48 s.", "Our DFT code, HSE06 single point with band energies (9 atoms, 80 k-points, bands at 4 k-points): 97 s on 16 vCPUs (AMD EPYC).", "Our DFT code, r²SCAN single point with band energies (9 atoms, 96 k-points, bands at 4 k-points): 18 s on 4 vCPUs (Intel Xeon).", "Our DFT code, r²SCAN DFPT Γ-point phonons, permittivity and Born charges with their ground state (9 atoms, 80 k-points, further k-points of its own for the field's response): 38 s on 16 vCPUs (AMD EPYC).", "Our DFT code, r²SCAN DFPT Γ-point phonons with their ground state (9 atoms, 288 k-points): 74 s on 16 vCPUs (Intel Xeon).", "pydefect, finite-size charge corrections, 21 runs: 2 to 5 s each on 4 vCPUs (AMD EPYC), summing to 73 s.", "Its runs, timed or not, include those on the perfect crystal, and the semilocal search for the defect's structures."]}}